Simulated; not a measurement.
{"formula": "MgV6P4", "space_group": "P-6m2", "property": "magnetic ordering temperature, exchange couplings and magnons", "method": {"name": "r²SCAN linear response, with a classical Monte Carlo", "program": "The DFT code and UppASD 6.0.2"}, "notes": ["The spins are turned slightly, with all the electrons free to relax, and the energy is mapped on E = −Σ J e·e over pairs of unit vectors, so a positive J favours parallel spins.", "The Curie–Weiss temperature is much rougher than an ordering temperature, and can have the wrong sign where couplings compete.", "A coupling's neighbours are the number of such pairs that an atom of its first site has, on average.", "An element's sites are numbered as they come in the structure.", "The remaining notes are on the crystal's structure and ground state.", "r²SCAN can give a metal moments that are too large, or that the real one lacks, and can choose the wrong order."], "caution": "The crystal's structure or ground state is in some doubt; see the notes after the results.", "values": {"curie_temperature_K": 439, "mean_field_temperature_K": 761, "curie_weiss_temperature_K": -118, "model_keeps_the_order": true, "magnon_bandwidth_meV": 505, "spin_wave_stiffness_meV_Å2": 1340, "exchange_stiffness_pJ_per_m": 5.8, "mean_spins_with_what_they_induce_μB": {"V1": 0.78, "V2": 1.33}, "chief_couplings": [{"pair": "V1–V2", "distance_Å": 2.74, "neighbours": 4, "spins": "opposed", "J_meV": -33.8}, {"pair": "V1–V2", "distance_Å": 4.55, "neighbours": 4, "spins": "opposed", "J_meV": -1.8}, {"pair": "V2–V2", "distance_Å": 2.91, "neighbours": 2, "spins": "parallel", "J_meV": 43.9}, {"pair": "V2–V2", "distance_Å": 3.26, "neighbours": 2, "spins": "parallel", "J_meV": -8.8}, {"pair": "V2–V2", "distance_Å": 4.4, "neighbours": 2, "spins": "parallel", "J_meV": 25.5}, {"pair": "V2–V2", "distance_Å": 6.52, "neighbours": 2, "spins": "parallel", "J_meV": -3.6}, {"pair": "V1–V1", "distance_Å": 3.0, "neighbours": 2, "spins": "parallel", "J_meV": 2.7}, {"pair": "V1–V1", "distance_Å": 3.26, "neighbours": 2, "spins": "parallel", "J_meV": -2.4}, {"pair": "V1–V1", "distance_Å": 4.43, "neighbours": 4, "spins": "parallel", "J_meV": 3.6}]}, "structure": {"cell": {"a": 7.312, "c": 3.262}, "sites": [["Mg", "1a", 0, 0, 0], ["V", "3j", 0.5298, 0.4702, 0], ["V", "3k", 0.2005, 0.7995, 0.5], ["P", "1c", "1/3", "2/3", 0], ["P", "3k", 0.8192, 0.1808, 0.5]], "relaxed_in": "r²SCAN", "starting_structure": "a calculated one from the Open Quantum Materials Database"}, "ground_state": {"method": "r²SCAN", "program": "dft", "energy_above_hull_meV_per_atom": 93, "magnetic_order": "ferrimagnetic", "kind_of_order_is_decided_in_this_method": false}, "notes_on_the_results": {"notes": ["In this calculation it is a metal. The moment on Mg (0.12 μB) counts as induced, and not as a spin. Induced moments are by Hirshfeld's partitioning.", "All of one atom's couplings add up to: V1 +133, V2 +239 meV. In such a sum each counts as positive where it favours this order. The model fades them out between 12 and 24 Å, and each sum is of the faded ones, though the chief couplings are given whole. In the model, parallel spins lie 129 meV per spin above this order, with the structure held.", "In the model this order is stable against every small turn, so no spiral, canting or other order lies lower.", "Pairs with the small moments of V1 carry 67% of the couplings. Such moments change their size as they turn, which the model leaves out, so the temperatures are rough. In a ferrimagnet the Curie–Weiss temperature describes only the susceptibility far above the transition, and says little about the transition itself.", "The magnons are from linear spin-wave theory without anisotropy. Their stiffness is the geometric mean of three principal values that run from 1200 to 1700 meV Å². The higher magnons would be broadened by the electrons' spin flips.", "The response is on a k-mesh of 735 points, with a smearing of 0.1 eV.", "A metal's distant couplings converge slowly. In our test on 142 metals of up to 16 atoms, by the force theorem, a k-mesh 1.5 times as fine, with the couplings faded out by 36 Å, changed the mean-field temperature by a median 1%. It changed those stiffnesses and magnon speeds that we would give as values by a median 3%, and one in ten by over 14%, and it reversed the order's stability against small turns in 9 of the metals.", "The remaining notes are on the crystal's structure and ground state.", "The magnetic order is undecided, since the lowest states are too close to rank with confidence."]}, "run_times": {"this_property": ["r²SCAN single point (11 atoms, 128 k-points, spin-polarised, light settings): 9 s on 4 vCPUs (Intel Xeon).", "r²SCAN single point with exchange couplings (11 atoms, 735 k-points, spin-polarised): 23 min on 8 vCPUs (Intel Xeon).", "UppASD, classical Heisenberg Monte Carlo temperature scan with the model's ground state and spin waves (6 spins and 6,996 couplings per cell, supercells of some thousands of spins): 7.8 min on 4 vCPUs (Intel Xeon).", "Together these used 3.6 vCPU-hours."]}}